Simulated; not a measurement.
{"series": "Responses to fields and strains: Hf0.5Zr0.5O2 with n Ca on cation sites and 2n Ta on cation sites, in a cell of 32 formula units, stress-free", "what_changes": "the number n", "about": "These values are gathered from the members' own records, and the series may have further members that aren't given here. A pair of members is compared in the methods that have both. The methods disagree on it if two put it in opposite orders, each by more than any stated margin, and it's otherwise too close to tell if one is within that margin. Signs are counted likewise. A percentage is null where the mean size is within the margin. Agreement between methods doesn't show that they're right.", "quantities": [{"quantity": "the polar phase's mean static permittivity", "methods_and_checks": ["DFT, for one domain at 0 K, from structures that the learned potential PET-MAD proposed. Each functional has its own relaxations. Against measurements, the static permittivity of stress-free cells in r²SCAN+rVV10 had errors of −31 to +145% (8 values) in HfO2 and its alloys and −11 to +27% (6 values) in ZrO2 and its alloys."], "members": [{"member": "n = 0 (Hf16Zr16O64)", "r²SCAN+rVV10": 22.9, "r²SCAN": 23.6, "PBEsol": 24.2, "LDA": 22.7, "HSE06": 22.7}, {"member": "n = 1 (Zr15Hf14Ta2CaO64)", "r²SCAN+rVV10": 23.4, "r²SCAN": 24.2, "PBEsol": 24.7, "LDA": 23.1, "HSE06": 23.3}, {"member": "n = 2 (Hf13Zr13Ta4Ca2O64)", "r²SCAN+rVV10": 24.2, "r²SCAN": 25.3, "PBEsol": 25.5, "LDA": 23.9, "HSE06": 24.6}], "agreement": {"margin": 0.2, "all methods": {"on_each_member's_sign": {"agree": 3, "disagree": 0}, "on_each_pair's_order": {"agree": 3, "disagree": 0}}, "r²SCAN against r²SCAN+rVV10": {"on_each_member's_sign": {"agree": 3, "disagree": 0}, "on_each_pair's_order": {"agree": 3, "disagree": 0}, "mean_difference": 0.867, "mean_absolute_difference_as_percent_of_the_mean_size": 3.7, "mean_absolute_difference_in_changes_between_members_as_percent_of_their_mean_size": 30.8}, "PBEsol against r²SCAN+rVV10": {"on_each_member's_sign": {"agree": 3, "disagree": 0}, "on_each_pair's_order": {"agree": 3, "disagree": 0}, "mean_difference": 1.3, "mean_absolute_difference_as_percent_of_the_mean_size": 5.5, "mean_absolute_difference_in_changes_between_members_as_percent_of_their_mean_size": 0.0}, "LDA against r²SCAN+rVV10": {"on_each_member's_sign": {"agree": 3, "disagree": 0}, "on_each_pair's_order": {"agree": 3, "disagree": 0}, "mean_difference": -0.267, "mean_absolute_difference_as_percent_of_the_mean_size": 1.1, "mean_absolute_difference_in_changes_between_members_as_percent_of_their_mean_size": 7.7}, "HSE06 against r²SCAN+rVV10": {"on_each_member's_sign": {"agree": 3, "disagree": 0}, "on_each_pair's_order": {"agree": 3, "disagree": 0}, "mean_difference": 0.0333, "mean_absolute_difference_as_percent_of_the_mean_size": 1.0, "mean_absolute_difference_in_changes_between_members_as_percent_of_their_mean_size": 46.2}}}, {"quantity": "the polar phase's e33, in C/m²", "methods_and_checks": ["DFT, for one domain at 0 K, from structures that the learned potential PET-MAD proposed. Each functional has its own relaxations. Signs are for an axis along the polarisation, as counted from the fluorite structure. This quantity wasn't checked against measurements in HfO2 or ZrO2."], "members": [{"member": "n = 0 (Hf16Zr16O64)", "r²SCAN+rVV10": -1.52, "r²SCAN": -1.37, "PBEsol": -1.44, "LDA": -1.61, "HSE06": -1.35}, {"member": "n = 1 (Zr15Hf14Ta2CaO64)", "r²SCAN+rVV10": -1.47, "r²SCAN": -1.33, "PBEsol": -1.38, "LDA": -1.57, "HSE06": -1.31}, {"member": "n = 2 (Hf13Zr13Ta4Ca2O64)", "r²SCAN+rVV10": -1.67, "r²SCAN": -1.57, "PBEsol": -1.56, "LDA": -1.76, "HSE06": -1.61}], "agreement": {"margin": 0.015, "all methods": {"on_each_member's_sign": {"agree": 3, "disagree": 0}, "on_each_pair's_order": {"agree": 3, "disagree": 0}}, "r²SCAN against r²SCAN+rVV10": {"on_each_member's_sign": {"agree": 3, "disagree": 0}, "on_each_pair's_order": {"agree": 3, "disagree": 0}, "mean_difference": 0.13, "mean_absolute_difference_as_percent_of_the_mean_size": 8.4, "mean_absolute_difference_in_changes_between_members_as_percent_of_their_mean_size": 25.0}, "PBEsol against r²SCAN+rVV10": {"on_each_member's_sign": {"agree": 3, "disagree": 0}, "on_each_pair's_order": {"agree": 3, "disagree": 0}, "mean_difference": 0.0933, "mean_absolute_difference_as_percent_of_the_mean_size": 6.0, "mean_absolute_difference_in_changes_between_members_as_percent_of_their_mean_size": 15.0}, "LDA against r²SCAN+rVV10": {"on_each_member's_sign": {"agree": 3, "disagree": 0}, "on_each_pair's_order": {"agree": 3, "disagree": 0}, "mean_difference": -0.0933, "mean_absolute_difference_as_percent_of_the_mean_size": 6.0, "mean_absolute_difference_in_changes_between_members_as_percent_of_their_mean_size": 5.0}, "HSE06 against r²SCAN+rVV10": {"on_each_member's_sign": {"agree": 3, "disagree": 0}, "on_each_pair's_order": {"agree": 3, "disagree": 0}, "mean_difference": 0.13, "mean_absolute_difference_as_percent_of_the_mean_size": 8.4, "mean_absolute_difference_in_changes_between_members_as_percent_of_their_mean_size": 55.0}}}, {"quantity": "the polar phase's d33 with its plane clamped, in pm/V", "methods_and_checks": ["DFT, for one domain at 0 K, from structures that the learned potential PET-MAD proposed. Each functional has its own relaxations. Signs are for an axis along the polarisation, as counted from the fluorite structure. This quantity wasn't checked against measurements in HfO2 or ZrO2."], "members": [{"member": "n = 0 (Hf16Zr16O64)", "r²SCAN+rVV10": -3.88, "r²SCAN": -3.48, "PBEsol": -3.82, "LDA": -4.16, "HSE06": -3.32}, {"member": "n = 1 (Zr15Hf14Ta2CaO64)", "r²SCAN+rVV10": -3.88, "r²SCAN": -3.47, "PBEsol": -3.78, "LDA": -4.15, "HSE06": -3.33}, {"member": "n = 2 (Hf13Zr13Ta4Ca2O64)", "r²SCAN+rVV10": -4.61, "r²SCAN": -4.33, "PBEsol": -4.44, "LDA": -4.89, "HSE06": -4.32}], "agreement": {"margin": 0.05, "all methods": {"on_each_member's_sign": {"agree": 3, "disagree": 0}, "on_each_pair's_order": {"agree": 2, "disagree": 0, "too_close_to_tell": 1}}, "r²SCAN against r²SCAN+rVV10": {"on_each_member's_sign": {"agree": 3, "disagree": 0}, "on_each_pair's_order": {"agree": 2, "disagree": 0, "too_close_to_tell": 1}, "mean_difference": 0.363, "mean_absolute_difference_as_percent_of_the_mean_size": 8.8, "mean_absolute_difference_in_changes_between_members_as_percent_of_their_mean_size": 17.8}, "PBEsol against r²SCAN+rVV10": {"on_each_member's_sign": {"agree": 3, "disagree": 0}, "on_each_pair's_order": {"agree": 2, "disagree": 0, "too_close_to_tell": 1}, "mean_difference": 0.11, "mean_absolute_difference_as_percent_of_the_mean_size": 2.7, "mean_absolute_difference_in_changes_between_members_as_percent_of_their_mean_size": 15.1}, "LDA against r²SCAN+rVV10": {"on_each_member's_sign": {"agree": 3, "disagree": 0}, "on_each_pair's_order": {"agree": 2, "disagree": 0, "too_close_to_tell": 1}, "mean_difference": -0.277, "mean_absolute_difference_as_percent_of_the_mean_size": 6.7, "mean_absolute_difference_in_changes_between_members_as_percent_of_their_mean_size": 1.4}, "HSE06 against r²SCAN+rVV10": {"on_each_member's_sign": {"agree": 3, "disagree": 0}, "on_each_pair's_order": {"agree": 2, "disagree": 0, "too_close_to_tell": 1}, "mean_difference": 0.467, "mean_absolute_difference_as_percent_of_the_mean_size": 11.3, "mean_absolute_difference_in_changes_between_members_as_percent_of_their_mean_size": 37.0}}}, {"quantity": "the tetragonal phase's mean static permittivity", "methods_and_checks": ["DFT, for one domain at 0 K, from structures that the learned potential PET-MAD proposed. Each functional has its own relaxations. Against measurements, the static permittivity of stress-free cells in r²SCAN+rVV10 had errors of −31 to +145% (8 values) in HfO2 and its alloys and −11 to +27% (6 values) in ZrO2 and its alloys."], "members": [{"member": "n = 0 (Hf16Zr16O64)", "r²SCAN+rVV10": 60.2, "r²SCAN": 77.3, "PBEsol": 63.4, "LDA": 46.2, "HSE06": 62.9}, {"member": "n = 1 (Zr15Hf14Ta2CaO64)", "note": "In every method the tetragonal cell has distorted with the cell's own period, and only 38 to 45% of the Hf and Zr that could have eight bonds keep them. That can halve its permittivity.", "r²SCAN+rVV10": 30.8, "r²SCAN": 32.3, "PBEsol": 34.1, "LDA": 39.5, "HSE06": 31.7}, {"member": "n = 2 (Hf13Zr13Ta4Ca2O64)", "note": "In every method the tetragonal cell has distorted with the cell's own period, and only 27 to 35% of the Hf and Zr that could have eight bonds keep them. That can halve its permittivity. The tetragonal phase's ions don't respond linearly to fields of ±1 MV/cm in r²SCAN+rVV10, so its linear values may hold only for much smaller ones.", "r²SCAN+rVV10": 38.2, "r²SCAN": 35.1, "PBEsol": 35.3, "HSE06": 33.7}], "agreement": {"margin": 0.5, "all methods": {"on_each_member's_sign": {"agree": 3, "disagree": 0}, "on_each_pair's_order": {"agree": 3, "disagree": 0}}, "r²SCAN against r²SCAN+rVV10": {"on_each_member's_sign": {"agree": 3, "disagree": 0}, "on_each_pair's_order": {"agree": 3, "disagree": 0}, "mean_difference": 5.17, "mean_absolute_difference_as_percent_of_the_mean_size": 16.8, "mean_absolute_difference_in_changes_between_members_as_percent_of_their_mean_size": 68.7}, "PBEsol against r²SCAN+rVV10": {"on_each_member's_sign": {"agree": 3, "disagree": 0}, "on_each_pair's_order": {"agree": 3, "disagree": 0}, "mean_difference": 1.2, "mean_absolute_difference_as_percent_of_the_mean_size": 7.3, "mean_absolute_difference_in_changes_between_members_as_percent_of_their_mean_size": 21.1}, "HSE06 against r²SCAN+rVV10": {"on_each_member's_sign": {"agree": 3, "disagree": 0}, "on_each_pair's_order": {"agree": 3, "disagree": 0}, "mean_difference": -0.3, "mean_absolute_difference_as_percent_of_the_mean_size": 6.3, "mean_absolute_difference_in_changes_between_members_as_percent_of_their_mean_size": 24.5}, "LDA against r²SCAN+rVV10": {"on_each_member's_sign": {"agree": 2, "disagree": 0}, "on_each_pair's_order": {"agree": 1, "disagree": 0}, "mean_difference": -2.65, "mean_absolute_difference_as_percent_of_the_mean_size": 24.9, "mean_absolute_difference_in_changes_between_members_as_percent_of_their_mean_size": 77.2}}}, {"quantity": "the monoclinic phase's mean static permittivity", "methods_and_checks": ["DFT, for one domain at 0 K, from structures that the learned potential PET-MAD proposed. Each functional has its own relaxations. Against measurements, the static permittivity of stress-free cells in r²SCAN+rVV10 had errors of −31 to +145% (8 values) in HfO2 and its alloys and −11 to +27% (6 values) in ZrO2 and its alloys."], "members": [{"member": "n = 0 (Hf16Zr16O64)", "r²SCAN+rVV10": 18.5, "r²SCAN": 18.8, "PBEsol": 19.4, "LDA": 18.5, "HSE06": 18.1}, {"member": "n = 1 (Zr15Hf14Ta2CaO64)", "r²SCAN+rVV10": 19.0, "r²SCAN": 19.4, "PBEsol": 19.9, "LDA": 18.9, "HSE06": 18.6}, {"member": "n = 2 (Hf13Zr13Ta4Ca2O64)", "r²SCAN+rVV10": 19.2, "r²SCAN": 19.6, "PBEsol": 20.1, "LDA": 19.0, "HSE06": 18.9}], "agreement": {"margin": 0.2, "all methods": {"on_each_member's_sign": {"agree": 3, "disagree": 0}, "on_each_pair's_order": {"agree": 2, "disagree": 0, "too_close_to_tell": 1}}, "r²SCAN against r²SCAN+rVV10": {"on_each_member's_sign": {"agree": 3, "disagree": 0}, "on_each_pair's_order": {"agree": 2, "disagree": 0, "too_close_to_tell": 1}, "mean_difference": 0.367, "mean_absolute_difference_as_percent_of_the_mean_size": 1.9, "mean_absolute_difference_in_changes_between_members_as_percent_of_their_mean_size": 14.3}, "PBEsol against r²SCAN+rVV10": {"on_each_member's_sign": {"agree": 3, "disagree": 0}, "on_each_pair's_order": {"agree": 2, "disagree": 0, "too_close_to_tell": 1}, "mean_difference": 0.9, "mean_absolute_difference_as_percent_of_the_mean_size": 4.8, "mean_absolute_difference_in_changes_between_members_as_percent_of_their_mean_size": 0.0}, "LDA against r²SCAN+rVV10": {"on_each_member's_sign": {"agree": 3, "disagree": 0}, "on_each_pair's_order": {"agree": 2, "disagree": 0, "too_close_to_tell": 1}, "mean_difference": -0.1, "mean_absolute_difference_as_percent_of_the_mean_size": 0.5, "mean_absolute_difference_in_changes_between_members_as_percent_of_their_mean_size": 28.6}, "HSE06 against r²SCAN+rVV10": {"on_each_member's_sign": {"agree": 3, "disagree": 0}, "on_each_pair's_order": {"agree": 2, "disagree": 0, "too_close_to_tell": 1}, "mean_difference": -0.367, "mean_absolute_difference_as_percent_of_the_mean_size": 1.9, "mean_absolute_difference_in_changes_between_members_as_percent_of_their_mean_size": 14.3}}}]}